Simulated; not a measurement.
{"formula": "ScTiCo2Sb2", "space_group": "Pmn2_1", "property": "Bader charges", "method": {"name": "r²SCAN, with Bader's analysis of the density", "program": "our DFT code", "known_error": "In our tests on over 100 crystals, our DFT code's and VASP's mean charges of an element differed by 0.01 e in the median, and by about 0.3 e at most, in perchlorates, where our DFT code's match a calculation with all the electrons."}, "notes": ["Sites are numbered by element in the order of the structure's list, and are given only where an element's atoms differ by 0.05 e or more.", "A Bader charge is not an oxidation state: in a salt it's usually smaller, and in an alloy it also counts how the atoms share the space.", "Our own script averages the atoms' charges, and gives any maximum of the density on a bond between two like atoms of a non-metal or metalloid to those atoms.", "Electrons between the atoms, as in an electride, count as an atom's unless the density has a maximum there.", "The values leave out spin–orbit coupling.", "The remaining notes are on the crystal's structure and ground state.", "r²SCAN puts the magnetic metals Cr, Fe and Co too low in energy beside many of their compounds, so one that has been made can seem unstable, most of all where that element is among its competing phases."], "caution": "The crystal's structure or ground state is in some doubt; see the notes after the results.", "values": {"mean_charges_e": {"Sc": 1.51, "Ti": 1.38, "Co": -0.88, "Sb": -0.57}, "charges_of_unlike_sites_e": {"Sb1": -0.62, "Sb2": -0.51}, "mean_basin_volumes_Å3": {"Sc": 11.0, "Ti": 11.0, "Co": 16.1, "Sb": 26.0}}, "structure": {"cell": {"a": 4.22, "b": 8.429, "c": 5.965}, "sites": [["Sc", "2a", 0, 0.1269, 0], ["Ti", "2a", 0, 0.6234, 0.0103], ["Co", "2a", 0, 0.3831, 0.2626], ["Co", "2a", 0, 0.8633, 0.242], ["Sb", "2a", 0, 0.1284, 0.4978], ["Sb", "2a", 0, 0.6218, 0.5138]], "relaxed_in": "r²SCAN", "starting_structure": "a calculated one from the Open Quantum Materials Database"}, "ground_state": {"method": "r²SCAN", "program": "our DFT code", "energy_above_hull_meV_per_atom": 83, "magnetic_order": "ferromagnetic", "kind_of_order_is_decided_in_this_method": false}, "notes_on_the_results": {"notes": ["The remaining notes are on the crystal's structure and ground state.", "The magnetic order is undecided, since the lowest states are too close to rank with confidence. DFT often gives a metal weak moments that the real one lacks, so this one's may not be real."]}, "run_times": {"this_property": ["Our DFT code, r²SCAN single point with Bader charges (12 atoms, 432 k-points, spin-polarised): 2.1 min on 16 vCPUs (AMD EPYC)."]}}